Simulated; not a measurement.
{"formula": "Cs2RaP2O6", "space_group": "R-3m", "property": "spin–orbit splittings at the band edges", "method": {"name": "r²SCAN with spin–orbit coupling", "program": "dft", "known_error": "In our tests on 11 semiconductors with no atom heavier than tellurium, r²SCAN's split-off energies were typically 5% under the measured ones (in Carrier and Wei, arXiv:cond-mat/0403409), while its gaps are usually too narrow, and its spin splittings have had only one test against measurement (Sakano et al., arXiv:1205.3005)."}, "notes": ["The bands, and so the gap, were made self-consistent with spin–orbit coupling, with no atom moved.", "The crystal has an inversion, which with time reversal keeps every level twofold, so no band's spins are split.", "Coordinates of k are in the reciprocal axes of the conventional cell.", "The remaining notes are on the crystal's structure and ground state.", "Nearly all the compounds of Ra from which the hull is built are copies of like elements' compounds, so a missing competing phase is likelier than usual.", "The gap in r²SCAN is typically 20 to 30% too narrow, by our tests."], "structure": {"cell": {"a": 6.361, "c": 18.863}, "sites": [["Cs", "6c", 0, 0, 0.2255], ["Ra", "3a", 0, 0, 0], ["P", "6c", 0, 0, 0.4419], ["O", "18h", 0.1337, 0.8663, 0.5813]], "relaxed_in": "r²SCAN", "starting_structure": "a guess, made by putting other elements into another crystal's structure, with its cell estimated from like compounds, by learned potentials and a fit to DFT's volumes"}, "values": {"r²SCAN_gap_without_the_coupling_eV": 5.0, "r²SCAN_gap_with_the_coupling_eV": 5.0, "valence_top_at": "zone-boundary point k = (0.5, 0, 0.5)", "conduction_bottom_at": "Γ", "valence_spin_splitting_meV": 0, "valence_spin_splitting_coefficient_α_eV_Å": 0, "conduction_spin_splitting_meV": 0, "conduction_spin_splitting_coefficient_α_eV_Å": 0}, "ground_state": {"method": "r²SCAN", "program": "dft", "energy_above_hull_meV_per_atom": 12, "magnetic_order": "none"}, "notes_on_the_results": {"notes": ["Without the coupling, neither edge is a threefold level that lies clear of the other bands, so no split-off energy is given."]}, "run_times": {"this_property": ["r²SCAN+SOC single point with band energies (11 atoms, 50 k-points, with a search for the band edges over many further k-points): 81 s on 16 vCPUs (Intel Xeon)."]}}